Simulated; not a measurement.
{"title": "the first reaction of F• near the Ge–Si back bond of (*Ge)(*Si)GeF₂, on Si₀.₅Ge₀.₅(100)-(2×1), with one F on each dimer atom (after 1 F₂), at site 5", "sort": "an etchant's first reaction at a bond", "process": "chemical etching, by neutral molecules or atoms in a vacuum, with no ions, light or solvent", "equation": "the surface + F(g) → F (on its neighbour Si43), with none of the surface's bonds parted", "notation": "A star marks an atom that is bound to the rest of the solid, a dot a dangling bond, and (g) one molecule or atom in the gas.", "surface": "Si₀.₅Ge₀.₅(100)-(2×1), with one F on each dimer atom. It was made from the H-ended face, with F in place of each H. The surface had already been through (*Ge)(*Si)(*SiF)GeF + F₂(g) → (*Ge)(*Si)GeF₂ + *SiF₂. Each earlier step gave the lowest such product that a search found, whatever its barrier.", "molecules": ["F, fluorine atom"], "method": {"slab": "The slab was cut from the bulk crystal, with 7 atomic layers and an H-capped back. The lowest 2 layers and their H are held. For this record DFT relaxed all but the 32 held atoms of the slab's 82 (Ge₂₈Si₂₈H₁₆F₁₀), in a periodic cell of 11.07 by 11.07 Å at 90° (1.22 nm²) that is 25 Å high.", "dft": "Plane-wave PAW DFT, with a cutoff of 570 eV (around which the plane waves fade out), a 2×2 mesh of k-points shifted from Γ by 0.5 and 0.5 of a step, Gaussian smearing of 0.01 eV and a dipole correction. Each gas is one molecule in a box, at the same cutoff. Structures were converged on r²SCAN+rVV10's own forces, to 0.03 eV/Å unless a doubt says otherwise, by our optimiser, in which a learned potential only chooses the next point. Each energy is then a single point with a search for lower electronic states, magnetic ones included. The values in HSE06-D3(BJ), rev-vdW-DF2 and RPBE are such single points on r²SCAN+rVV10's structures, and not those methods' own minima or saddles. RPBE has no dispersion term, so can put a state that dispersion binds, as it does a large adsorbed molecule, far too high.", "search": "Paths were searched with the potential PET-MAD (PET-MAD-S 1.6, learned from r²SCAN without spin), with D3(BJ) added. From 2 choices of reacting atoms it relaxed 95 poses with the bonds half made, tried to climb from 5 of them to saddles, and drove the bonds from 10 other starts, and found 7 paths, repeats included. The choices were of these sorts: at the reacting atom; at its neighbour. One of the lowest paths was then tried in DFT. A lower path, or another reaction altogether, may exist. Any barrier between the gas and the path's start wasn't searched for in DFT. Beside those counts, a second search from 23 new starts, with another learned potential, offered DFT one further path. Paths that begin after some other reaction were refused. That was so for 4 of the first search's tries, so another reaction may come first.", "zero_point_terms": "They are harmonic, from the vibrations of 6 atoms at and around the reacting bonds, with all the others held.", "warnings": "The optimiser's points go through the program's interface for dynamics, which can warn of a trajectory's energy whenever the search jumps to an unrelated structure. A real change of electronic state at a given structure shows against its single point, and is then listed as a doubt."}, "known_errors": ["For five abstractions of H from silanes and germane by H or Br atoms in the gas, whose measured activation energies are 0.03 to 0.22 eV, r²SCAN+rVV10 and HSE06-D3(BJ) gave no barrier, and CCSD(T) on r²SCAN+rVV10's paths was 67% too low, so all missed our mark. The highest step of one atom's removal didn't predict the measured activation energies of eight whole etches of Si and SiO₂, and missed our mark. Three of those, all by halogens or their atoms, had a stage for which no path to a stable product was found, and the other five were off by 0.8 eV on average (about 80%).", "In a random 44 steps with a whole barrier, a harder search from another seed moved that by a mean 0.04 eV (3%), and lowered no highest saddle by over 0.05 eV, but in two it found only a barrier 0.3 or 0.5 eV (5 or 48%) higher. Of eight with a partial or stray path, it lowered one by 1.05 eV (75% of those barriers' mean). Of 11 with no barrier, it gave a saddle in one. ", "Energies are electronic ones, extrapolated to no smearing, with no zero-point, thermal or entropy terms and no spin–orbit coupling. They hold for this slab and coverage, and the slab's size wasn't varied for this case.", "A surface that earlier steps prepared may not be in its lowest form. ", "Only this bond was searched, so the etchant may react more easily at another. "], "doubts": ["Semilocal DFT spreads an unpaired electron too widely, which usually lowers a radical's barriers, and can remove them.", "The alloy is one random arrangement, with each layer half Ge and every dimer Si–Ge, whereas Ge gathers at a real face.", "Some of these results are doubtful; see the notes after them."], "reacting_bonds": {"mechanism_searched": "A search for the cleavage of just this bond found no path from the whole etchant and surface. So this one asked only for the radical's binding to either of its atoms, and the equation tells what followed.", "how_the_search_began": "at its neighbour", "bonds_to_form": ["Si43–F83"]}, "outcome": "No barrier was found along this path. DFT followed it downhill to the reacted state. It starts 0.14 eV below the reactants apart, with the gas's nearest atom 3.0 Å from one of the surface's.", "values": [{"quantity": "barrier from the path's start to its end", "definition": "No saddle was found, in r²SCAN+rVV10. The other methods didn't test that.", "eV": {"r²SCAN+rVV10": 0.0}}, {"quantity": "reaction energy", "definition": "The energy of the path's end less that of the reactants apart. It's negative where the step releases energy. The product is the minimum in which this path ends, and may not be the lowest.", "eV": {"r²SCAN+rVV10": -3.1, "HSE06-D3(BJ)": -2.6, "rev-vdW-DF2": -3.48, "RPBE": -2.92}, "agreement": "The slab's 3 methods with dispersion agree on the sign, and span 0.88 eV, or 28% of r²SCAN+rVV10's value. RPBE, without dispersion, has the same sign as r²SCAN+rVV10.", "zero_point_term_to_add_eV": {"r²SCAN+rVV10": 0.03}}], "notes": ["HSE06-D3(BJ)'s values are less sure, since the program warned of the path's end (dispersion reference change).", "In HSE06-D3(BJ) the atoms' moments differ much from r²SCAN+rVV10's in the path's end."], "states": {"about": "All of these are r²SCAN+rVV10's, unless a key names another method. An atom's number is its place in the cell, and a bonded neighbour is any atom within about 1.3 times the sum of the covalent radii, which at a saddle can be a mere contact. Energies count from the surface before the step, with any arriving gas far away. Bader's charges are left out where their basins were doubtful, and on a slab with covalent bonds between like atoms, where their signs can mislead. Löwdin's are on another scale, and are too positive by the electrons that their orbitals miss, as their mean shows. Atoms' moments are Hirshfeld's. A slab's gap and edges are those of the whole thin slab at its k-points, surface states and underside included, so they aren't the material's own. Those points omit Γ, so they can overstate even the slab's gap, and serve only to compare states. The dipole is the whole cell's, and is positive where its positive end is on top.", "in_order": [{"state": "the surface before the step", "is": "a minimum", "bonded_neighbours_Å": {"Si43": "Si51 2.34, Si35 2.36, Si34 2.38, Ge54 2.40"}, "loewdin_charges_e": {"Si43": -0.06, "mean of all atoms": 0.04}, "gap_eV": {"r²SCAN+rVV10": 1.48, "HSE06-D3(BJ)": 1.9}, "band_edges_from_the_vacuum_eV": {"r²SCAN+rVV10": {"highest_filled": -7.02, "lowest_empty": -5.54}, "HSE06-D3(BJ)": {"highest_filled": -7.37, "lowest_empty": -5.47}}, "dipole_e_Å": -1.4}, {"state": "the arriving gas", "is": "an atom of F", "bonded_neighbours_Å": {"F83": "none"}, "loewdin_charges_e": {"F83": 0.0, "mean of all atoms": 0.0}, "moments_muB": {"molecule": 1.0, "F83": 1.0}}, {"state": "the path's start", "is": "no minimum, but the point from which DFT's free relaxation began, as the potential's search placed it", "energy_eV": -0.14, "lengths_Å": {"Si43–F83": 5.09}}, {"state": "the path's end", "is": "a minimum", "energy_eV": -3.1, "lengths_Å": {"Si43–F83": 1.69}, "bonded_neighbours_Å": {"Si43": "F83 1.69, Si51 2.37, Si34 2.38, Si35 2.68, Ge54 2.42", "F83": "Si43 1.69"}, "loewdin_charges_e": {"Si43": 0.46, "F83": -0.5, "mean of all atoms": 0.04}, "gap_eV": {"r²SCAN+rVV10": 0.0, "HSE06-D3(BJ)": 0.15}, "dipole_e_Å": -1.5}]}, "structures": {"about": "Positions in Å of the reacting groups and the atoms that hold them, with the vacuum along +z. The minima and saddles are r²SCAN+rVV10's. The slab is periodic in its plane, so two bonded atoms may be printed a cell apart.", "the path's start": "Si34 5.57 8.32 12.61; Si35 2.74 11.03 12.42; Si43 4.16 9.79 13.84; Si51 5.02 11.53 15.17; Ge54 2.94 8.19 15.15; F83 5.74 8.84 18.58", "the path's end": "Si34 5.56 8.30 12.60; Si35 2.90 10.90 12.59; Si43 4.55 9.64 14.29; Si51 4.96 11.74 15.30; Ge54 2.93 8.12 15.24; F83 5.76 9.12 15.35"}, "notes_on_the_results": {"doubts": ["In the path's end the total moment doesn't fit the number of electrons, since levels are partly filled over the k-points. That is no true spin state of one reacting site."]}, "run_times": ["r²SCAN+rVV10 relaxation, with the learned potential PET-MAD choosing the steps, 6 runs (80 to 83 atoms): 42 to 2,265 s each on 16 vCPUs (AMD EPYC, Intel Xeon).", "r²SCAN+rVV10 single point, with a search for lower electronic states, 8 runs (80 to 83 atoms): 64 to 2,116 s each on 16 vCPUs (AMD EPYC, AMD EPYC 9755, Intel Xeon).", "search for the lowest product with the learned potential PET-MAD and D3(BJ), 2 runs (82 to 83 atoms): 207 to 214 s each on 16 vCPUs (AMD EPYC).", "r²SCAN+rVV10 relaxation of a molecule in the DFT code, with the learned potential PET-MAD choosing the steps, 2 runs (1 to 2 atoms): 16 to 19 s each on 8 vCPUs (AMD EPYC).", "r²SCAN+rVV10 single point of a molecule in the DFT code, with a search for lower electronic states, 2 runs (1 to 2 atoms): 18 to 22 s each on 8 vCPUs (AMD EPYC).", "relaxations with the learned potential PET-MAD and D3(BJ) (82 atoms): 89 s on 8 vCPUs (Intel Xeon).", "search for the step's paths with the learned potential PET-MAD and D3(BJ), 2 runs (83 atoms): 449 to 1,631 s each on 16 vCPUs (AMD EPYC).", "starts for a second search with the learned potential PET-MAD and D3(BJ), 2 runs (83 atoms): 89 to 102 s each on 8 vCPUs (Intel Xeon).", "searches for saddles and their ends with a learned potential, and not DFT, 2 runs (83 atoms): 18 to 28 s each on one shared H100.", "single points on a second search's paths with the learned potential PET-MAD and D3(BJ), 2 runs (83 atoms): 35 to 44 s each on 4 vCPUs (AMD EPYC, Intel Xeon).", "r²SCAN+rVV10 search for saddles and their ends in the DFT code, with the learned potential PET-MAD choosing the steps, 3 runs (83 atoms): 5,228 to 22,425 s each on 16 vCPUs (AMD EPYC, Intel Xeon).", "rev-vdW-DF2 single point of a molecule in the DFT code, with a search for lower electronic states (1 atoms): 17 s on 8 vCPUs (AMD EPYC).", "RPBE single point of a molecule in the DFT code, with a search for lower electronic states (1 atoms): 8 s on 8 vCPUs (AMD EPYC).", "HSE06-D3(BJ) single point of a molecule in the DFT code, with a search for lower electronic states (1 atoms): 10 s on 8 vCPUs (AMD EPYC).", "rev-vdW-DF2 single point, with a search for lower electronic states, 2 runs (82 to 83 atoms): 79 to 113 s each on 16 vCPUs (AMD EPYC).", "RPBE single point, with a search for lower electronic states, 2 runs (82 to 83 atoms): 91 to 155 s each on 16 vCPUs (Intel Xeon).", "HSE06-D3(BJ) single point, with a search for lower electronic states, 2 runs (82 to 83 atoms): 21 to 34 s each on one H100.", "r²SCAN+rVV10 force constants by finite differences in the DFT code, 2 runs (82 to 83 atoms): 708 to 993 s each on 16 vCPUs (AMD EPYC, Intel Xeon Platinum 8375C).", "r²SCAN+rVV10 force constants by finite differences in the DFT code (1 atoms): 24 s on 8 vCPUs (AMD EPYC).", "search for open lines to the bond with the learned potential PET-MAD and D3(BJ) (83 atoms): 773 s on 16 vCPUs (AMD EPYC).", "r²SCAN+rVV10 search for a direct attack in the DFT code, with the learned potential PET-MAD choosing the steps, 5 runs (83 atoms): 1,940 to 4,530 s each on 16 vCPUs (AMD EPYC, Intel Xeon)."]}